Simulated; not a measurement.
{"reaction": "CrCl → Cr + Cl", "what": "Loss of Cl from chromium monochloride as a radical, in the gas", "about": "Each species is calculated as one uncharged molecule in vacuum, in its lowest form found, whatever its form in a real solid, liquid or vapour. Molecules are chosen to fill series, and some have never been made.", "series": ["Loss of Cl from MCl as a radical, in the gas", "Loss of X from CrX as a radical, in the gas", "Loss of Cl from CrClₙ as a radical, in the gas"], "method": {"program": "The DFT code, in Gaussian basis sets, with all electrons and scalar relativity (X2C).", "structures": "Shapes, conformers and spins were searched with the learned potential OrbMol-v2. The lowest few of each spin were then relaxed in PBE0-D3(BJ), which also gave the harmonic vibrations. That used x2c-TZVPPall on C and H, and the energies' basis on other atoms.", "energies": "Single points on those structures, each with a search for lower electronic states, in x2c-TZVPPall (quadruple zeta from K on) with added diffuse functions, and with no counterpoise correction. Open shells are unrestricted, and so is a singlet where that lowers it. Each species has the spin that is lowest in ωB97M-V, which is the main method. ωB97M(2) is a double hybrid. Its second-order term can fail badly for a partly filled d shell, above all in the first row.", "CCSD(T)": "On restricted Hartree–Fock orbitals, in x2c-TZVPPall, plus MP2's change on going to x2c-QZVPPall with added diffuse functions. Hf to Hg instead have cc-pwCVTZ-PP and cc-pwCVQZ-PP, with core potentials. The valence is correlated, with any shells just under it, and the rest is frozen. It isn't extrapolated to a complete basis.", "thermal_terms": "An ideal gas at 1 bar, of rigid rotors with PBE0-D3(BJ)'s unscaled harmonic vibrations. The entropy of modes under about 100 cm⁻¹ is damped by Grimme's formula. Only one conformer counts, so entropies and free energies of floppy molecules are rough. All the methods share these terms, and the spin–orbit shift.", "charges_and_bond_orders": "Intrinsic charges and spin populations come from the DFT code's own form of intrinsic atomic orbitals, and bond orders are Wiberg–Mayer indices in similar orbitals.", "spin_orbit_coupling": "Only degenerate radicals' first-order lowering is counted, from their PBE0 orbitals, or for a free atom from the DFT code's built-in PBE atom."}, "check_against_measurements": "On 30 measured transition metals' bond enthalpies (nearly all to F, Cl or methyl, and none of them to Zr or Hf), ωB97M-V is off by a mean of 18 kJ/mol (4.8%), and passes the marks that were set beforehand. Its changes between like molecules are 23% off, and 47 of the 49 clear ones have the right sign. The other methods' mean errors are PBE0-D3(BJ) 3.7%, r²SCAN-D4 6.2%, ωB97M(2) 5.3%, CCSD(T) 3.8% on 25. CCSD(T)'s leaves out 1 case with a free Cu atom or opposed spins, withheld by a rule made after this check showed that such values can be far off.", "check_of_the_search": "Of 139 random reactions that were searched again, with 2.5 times the effort and other random starts, 0 of 263 species and 2 of 32 saddles came out over 4 kJ/mol lower. The largest fall in a barrier was 41 kJ/mol (13%). The reaction enthalpies moved by a mean of 0.1 kJ/mol (0.04%). That leaves out 1 whose repeat hadn't ended.", "doubts": ["Some of these results are doubtful; see the notes after them."], "products_less_reactants": {"enthalpy_at_298_K_kJ_per_mol": {"ωB97M-V": 382.8, "PBE0-D3(BJ)": 368.3, "r²SCAN-D4": 376.2, "ωB97M(2)": 381.3, "CCSD(T)": 370.1}, "agreement": "The 5 values agree on its sign. They span 14 kJ/mol, or 4% of ωB97M-V's.", "its_parts_kJ_per_mol": {"ωB97M-V electronic energy": 385.9, "spin–orbit shift": -3.7, "PBE0-D3(BJ) zero-point energy": -2.4, "heating to 298 K": 3.0}, "PBE0-D3(BJ)_entropy_at_298_K_J_per_mol_K": 88, "ωB97M-V_Gibbs_energy_at_1_bar_kJ_per_mol": {"298 K": 356, "500 K": 338, "700 K": 320}, "D3(BJ)_dispersion's_part_of_PBE0's_value_kJ_per_mol": 3.2}, "the_broken_bond_in_PBE0-D3(BJ)": {"ligand": "Cl", "distances_Å": {"Cr–Cl": 2.191}, "bond_order": 0.73, "relaxed_force_constant_N_per_m": 199, "ligand's_intrinsic_charge_e": -0.6, "ligand's_Bader_charge_e": -0.69, "electronic_energy_to_part_the_unrelaxed_fragments_kJ_per_mol": 371, "their_relaxation_afterwards_kJ_per_mol": {"the rest": 0, "the ligand": 0}}, "ceilings_on_the_rate": {"method": "A rough ceiling, as no path was searched: the equilibrium constant, times the rate at which the two products would rejoin if every collision of hard spheres 5 Å across did so, and at most kT/h. A barrier to rejoining, a change of spin or the need to line up makes the real rate lower, perhaps by powers of ten. It's the forward rate alone, in the high-pressure limit, so a small molecule at a reactor's pressure can be far slower, and a surface far faster. The rates aren't checked against measurements, and an error of 10 kJ/mol changes one 8-fold at 300 °C. The methods share their entropies, whose error can be tenfold too, and isn't in the spread.", "200 °C": {"log10_of_the_rate_per_s": {"ωB97M-V": -27.7, "PBE0-D3(BJ)": -26.1, "r²SCAN-D4": -27.0, "ωB97M(2)": -27.5, "CCSD(T)": -26.3}, "spread_across_methods_in_powers_of_ten": 1.6, "in_ωB97M-V": {"set_by": "the products' parting", "ΔH_kJ_per_mol": 384, "log10_of_the_prefactor_of_exp(−ΔH/RT)_per_s": 14.7}}, "300 °C": {"log10_of_the_rate_per_s": {"ωB97M-V": -20.3, "PBE0-D3(BJ)": -19.0, "r²SCAN-D4": -19.7, "ωB97M(2)": -20.2, "CCSD(T)": -19.2}, "spread_across_methods_in_powers_of_ten": 1.3, "in_ωB97M-V": {"set_by": "the products' parting", "ΔH_kJ_per_mol": 385, "log10_of_the_prefactor_of_exp(−ΔH/RT)_per_s": 14.7}}, "400 °C": {"log10_of_the_rate_per_s": {"ωB97M-V": -15.2, "PBE0-D3(BJ)": -14.0, "r²SCAN-D4": -14.6, "ωB97M(2)": -15.0, "CCSD(T)": -14.2}, "spread_across_methods_in_powers_of_ten": 1.1, "in_ωB97M-V": {"set_by": "the products' parting", "ΔH_kJ_per_mol": 385, "log10_of_the_prefactor_of_exp(−ΔH/RT)_per_s": 14.8}}}, "species": [{"species": "CrCl", "name": "chromium monochloride", "formula": "ClCr", "spin": "sextet", "⟨S²⟩_in_ωB97M-V": 8.761, "spins_tried": ["doublet", "quartet", "sextet"], "starts_relaxed": {"by the learned potential": 22, "by DFT, until clearly higher": 3}, "in_PBE0-D3(BJ)": {"bonds_to_the_centre": [{"ligand": "Cl", "count": 1, "distances_Å": {"Cr–Cl": 2.191}, "bond_order": 0.73, "relaxed_force_constant_N_per_m": 199, "ligand's_intrinsic_charge_e": -0.6}], "centre's_charge_e": {"intrinsic": 0.6, "Bader": 0.69}, "centre's_intrinsic_spin_population": 5.03, "dipole_moment_D": 5.22, "highest_filled_level_eV": -6.07, "orbital_gap_eV": 3.39, "zero_point_energy_kJ_per_mol": 2.4, "entropy_at_298_K_J_per_mol_K": 251, "strongest_harmonic_infrared_bands_[cm⁻¹,km/mol]": [[400, 55]], "atoms_Å": "Cr 0.000 0.000 0.000; Cl -2.180 0.074 -0.205"}}, {"species": "Cr", "name": "chromium atom", "formula": "Cr", "spin": "septet", "⟨S²⟩_in_ωB97M-V": 12.0, "spins_tried": ["singlet", "triplet", "quintet", "septet"], "in_PBE0-D3(BJ)": {"centre's_intrinsic_spin_population": 6.0, "dipole_moment_D": 0.0, "highest_filled_level_eV": -4.94, "orbital_gap_eV": 4.27, "zero_point_energy_kJ_per_mol": 0.0, "entropy_at_298_K_J_per_mol_K": 174, "atoms_Å": "Cr 0.000 0.000 0.000"}}, {"species": "Cl", "name": "chlorine atom", "formula": "Cl", "smiles": "[Cl]", "spin": "doublet", "⟨S²⟩_in_ωB97M-V": 0.752}], "notes_on_the_results": {"doubts": ["CCSD(T) is unsure for CrCl, whose T1 diagnostic is 0.110."]}, "run_times": ["search over shapes, conformers and spins, with the learned potential OrbMol-v2 (2 atoms): 12 s on 4 vCPUs (AMD EPYC).", "PBE0-D3(BJ) relaxations and vibrations, in the DFT code, 3 runs (1 to 2 atoms): 5 to 84 s each on 4 vCPUs (AMD EPYC, Intel Xeon).", "single points in four functionals, with PBE0's charges and bond orders, in the DFT code, 3 runs (1 to 2 atoms): 7 to 48 s each on 4 vCPUs (AMD EPYC, Intel Xeon).", "CCSD(T) in a triple-zeta basis, and MP2 in a quadruple-zeta one, in the DFT code, 3 runs (1 to 2 atoms): 4 to 20 s each on 4 vCPUs (AMD EPYC).", "PBE0-D3(BJ) single points of the two unrelaxed fragments, in the DFT code (1 atoms): 7 s on 4 vCPUs (AMD EPYC)."]}